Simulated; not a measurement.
{"reaction": "HfCl3(OSiMe3) → HfCl3 + OSiMe3", "what": "Loss of OSiMe3 from trichloro(trimethylsiloxo)hafnium as a radical, in the gas", "ligands": {"OSiMe3": "trimethylsiloxo"}, "about": "Each species is calculated as one uncharged molecule in vacuum, in its lowest form found, whatever its form in a real solid, liquid or vapour. Molecules are chosen to fill series, and some have never been made.", "series": ["Loss of OSiMe3 from MCl3(OSiMe3) as a radical, in the gas", "Loss of X from HfCl3X as a radical, in the gas", "Loss of OSiMe3 from Hf(OSiMe3)Z3 as a radical, in the gas"], "method": {"program": "The DFT code, in Gaussian basis sets, with all electrons and scalar relativity (X2C).", "structures": "Shapes, conformers and spins were searched with the learned potential OrbMol-v2. The lowest few of each spin were then relaxed in PBE0-D3(BJ), which also gave the harmonic vibrations. That used x2c-TZVPPall on C and H, and the energies' basis on other atoms.", "energies": "Single points on those structures, each with a search for lower electronic states, in x2c-TZVPPall (quadruple zeta from K on) with added diffuse functions, and with no counterpoise correction. Open shells are unrestricted, and so is a singlet where that lowers it. Each species has the spin that is lowest in ωB97M-V, which is the main method. ωB97M(2) is a double hybrid. Its second-order term can fail badly for a partly filled d shell, above all in the first row.", "CCSD(T)": "On restricted Hartree–Fock orbitals, in x2c-TZVPPall, plus MP2's change on going to x2c-QZVPPall with added diffuse functions. Hf to Hg instead have cc-pwCVTZ-PP and cc-pwCVQZ-PP, with core potentials. The valence is correlated, with any shells just under it, and the rest is frozen. It isn't extrapolated to a complete basis.", "thermal_terms": "An ideal gas at 1 bar, of rigid rotors with PBE0-D3(BJ)'s unscaled harmonic vibrations. The entropy of modes under about 100 cm⁻¹ is damped by Grimme's formula. Only one conformer counts, so entropies and free energies of floppy molecules are rough. All the methods share these terms, and the spin–orbit shift.", "charges_and_bond_orders": "Intrinsic charges and spin populations come from the DFT code's own form of intrinsic atomic orbitals, and bond orders are Wiberg–Mayer indices in similar orbitals.", "spin_orbit_coupling": "Its shift is that of self-consistent two-component PBE0, in a triple-zeta basis with spin–orbit core potentials on heavy atoms. A light degenerate radical has its first-order lowering instead, and a free F, Cl or Br atom has its hydride's shift plus that lowering (an atom's from the DFT code's built-in PBE atom)."}, "check_against_measurements": "This reaction counts as unchecked, as the check had too few cases like it. On 30 measured transition metals' bond enthalpies (nearly all to F, Cl or methyl, and none of them to Zr or Hf), ωB97M-V is off by a mean of 18 kJ/mol (4.8%), and passes the marks that were set beforehand.", "check_of_the_search": "Of 139 random reactions that were searched again, with 2.5 times the effort and other random starts, 0 of 263 species and 2 of 32 saddles came out over 4 kJ/mol lower. The largest fall in a barrier was 41 kJ/mol (13%). The reaction enthalpies moved by a mean of 0.1 kJ/mol (0.04%). That leaves out 1 whose repeat hadn't ended.", "products_less_reactants": {"enthalpy_at_298_K_kJ_per_mol": {"ωB97M-V": 586.1, "PBE0-D3(BJ)": 572.1, "r²SCAN-D4": 569.5, "ωB97M(2)": 595.4, "CCSD(T)": 604.0}, "agreement": "The 5 values agree on its sign. They span 35 kJ/mol, or 6% of ωB97M-V's.", "its_parts_kJ_per_mol": {"ωB97M-V electronic energy": 595.2, "spin–orbit shift": -1.3, "PBE0-D3(BJ) zero-point energy": -7.9, "heating to 298 K": 0.1}, "PBE0-D3(BJ)_entropy_at_298_K_J_per_mol_K": 179, "ωB97M-V_Gibbs_energy_at_1_bar_kJ_per_mol": {"298 K": 533, "500 K": 494, "700 K": 456}, "D3(BJ)_dispersion's_part_of_PBE0's_value_kJ_per_mol": 13.6}, "the_broken_bond_in_PBE0-D3(BJ)": {"ligand": "OSiMe3", "distances_Å": {"Hf–O": 1.871}, "bond_order": 1.14, "relaxed_force_constant_N_per_m": 471, "ligand's_intrinsic_charge_e": -0.27, "ligand's_Bader_charge_e": -0.57, "electronic_energy_to_part_the_unrelaxed_fragments_kJ_per_mol": 608, "their_relaxation_afterwards_kJ_per_mol": {"the rest": -24, "the ligand": -4}}, "ceilings_on_the_rate": {"method": "A rough ceiling, as no path was searched: the equilibrium constant, times the rate at which the two products would rejoin if every collision of hard spheres 5 Å across did so, and at most kT/h. A barrier to rejoining, a change of spin or the need to line up makes the real rate lower, perhaps by powers of ten. It's the forward rate alone, in the high-pressure limit, so a small molecule at a reactor's pressure can be far slower, and a surface far faster. The rates aren't checked against measurements, and an error of 10 kJ/mol changes one 8-fold at 300 °C. The methods share their entropies, whose error can be tenfold too, and isn't in the spread.", "200 °C": {"log10_of_the_rate_per_s": {"ωB97M-V": -45.4, "PBE0-D3(BJ)": -43.9, "r²SCAN-D4": -43.6, "ωB97M(2)": -46.5, "CCSD(T)": -47.4}, "spread_across_methods_in_powers_of_ten": 3.8, "in_ωB97M-V": {"set_by": "the products' parting", "ΔH_kJ_per_mol": 584, "log10_of_the_prefactor_of_exp(−ΔH/RT)_per_s": 19.0}}, "300 °C": {"log10_of_the_rate_per_s": {"ωB97M-V": -34.1, "PBE0-D3(BJ)": -32.8, "r²SCAN-D4": -32.6, "ωB97M(2)": -35.0, "CCSD(T)": -35.8}, "spread_across_methods_in_powers_of_ten": 3.1, "in_ωB97M-V": {"set_by": "the products' parting", "ΔH_kJ_per_mol": 583, "log10_of_the_prefactor_of_exp(−ΔH/RT)_per_s": 19.0}}, "400 °C": {"log10_of_the_rate_per_s": {"ωB97M-V": -26.2, "PBE0-D3(BJ)": -25.1, "r²SCAN-D4": -24.9, "ωB97M(2)": -26.9, "CCSD(T)": -27.6}, "spread_across_methods_in_powers_of_ten": 2.7, "in_ωB97M-V": {"set_by": "the products' parting", "ΔH_kJ_per_mol": 582, "log10_of_the_prefactor_of_exp(−ΔH/RT)_per_s": 18.9}}}, "species": [{"species": "HfCl3(OSiMe3)", "name": "trichloro(trimethylsiloxo)hafnium", "formula": "C3H9Cl3HfOSi", "spin": "singlet", "starts_relaxed": {"by the learned potential": 24, "by DFT, until clearly higher": 2}, "in_PBE0-D3(BJ)": {"bonds_to_the_centre": [{"ligand": "Cl", "count": 3, "distances_Å": {"Hf–Cl": 2.325}, "bond_order": 1.01, "relaxed_force_constant_N_per_m": 244, "ligand's_intrinsic_charge_e": -0.36}, {"ligand": "OSiMe3", "count": 1, "distances_Å": {"Hf–O": 1.871}, "bond_order": 1.14, "relaxed_force_constant_N_per_m": 471, "ligand's_intrinsic_charge_e": -0.27}], "angles_degrees": {"Cl–Hf–Cl": [111], "Cl–Hf–O": [108]}, "centre's_charge_e": {"intrinsic": 1.34, "Bader": 2.5}, "dipole_moment_D": 3.28, "highest_filled_level_eV": -8.67, "orbital_gap_eV": 7.39, "zero_point_energy_kJ_per_mol": 311.5, "entropy_at_298_K_J_per_mol_K": 535, "strongest_harmonic_infrared_bands_[cm⁻¹,km/mol]": [[385, 177], [769, 46], [866, 360], [998, 894], [1280, 126]], "atoms_Å": "Hf 0.000 0.000 0.000; Cl -0.423 -2.200 0.623; Cl -1.448 1.455 1.094; Cl 2.214 0.567 0.432; C -0.203 2.055 -3.956; Si -0.562 0.291 -3.485; C -2.342 -0.153 -3.794; C 0.598 -0.893 -4.331; O -0.295 0.154 -1.842; H -0.858 2.744 -3.418; H -0.359 2.212 -5.026; H 0.831 2.320 -3.725; H -3.012 0.519 -3.254; H -2.581 -0.083 -4.858; H -2.552 -1.175 -3.470; H 0.410 -1.920 -4.011; H 1.638 -0.652 -4.104; H 0.473 -0.852 -5.415"}}, {"species": "HfCl3", "name": "hafnium trichloride", "formula": "Cl3Hf", "spin": "doublet", "⟨S²⟩_in_ωB97M-V": 0.751, "starts_relaxed": {"by the learned potential": 16, "by DFT, until clearly higher": 5}, "in_PBE0-D3(BJ)": {"bonds_to_the_centre": [{"ligand": "Cl", "count": 3, "distances_Å": {"Hf–Cl": 2.307}, "bond_order": 1.06, "relaxed_force_constant_N_per_m": 251, "ligand's_intrinsic_charge_e": -0.33}], "angles_degrees": {"Cl–Hf–Cl": [120]}, "centre's_charge_e": {"intrinsic": 1.0, "Bader": 1.93}, "centre's_intrinsic_spin_population": 1.05, "dipole_moment_D": 0.0, "highest_filled_level_eV": -6.13, "orbital_gap_eV": 3.63, "zero_point_energy_kJ_per_mol": 8.3, "entropy_at_298_K_J_per_mol_K": 347, "strongest_harmonic_infrared_bands_[cm⁻¹,km/mol]": [[393, 173]], "atoms_Å": "Hf 0.000 0.000 0.000; Cl 0.525 -2.243 0.124; Cl -2.089 0.659 -0.722; Cl 1.567 1.585 0.594"}}, {"species": "OSiMe3", "name": "trimethylsiloxyl radical", "formula": "C3H9OSi", "smiles": "C[Si](C)(C)[O]", "spin": "doublet", "⟨S²⟩_in_ωB97M-V": 0.754}], "run_times": ["search over shapes, conformers and spins, with the learned potential OrbMol-v2, 3 runs (4 to 18 atoms): 13 to 114 s each on 4 vCPUs (AMD EPYC).", "PBE0-D3(BJ) relaxations and vibrations, in the DFT code (18 atoms): 706 s on 8 vCPUs (AMD EPYC).", "single points in four functionals, with PBE0's charges and bond orders, in the DFT code (18 atoms): 187 s on 8 vCPUs (AMD EPYC).", "PBE0-D3(BJ) relaxations and vibrations, in the DFT code, 2 runs (4 to 14 atoms): 65 to 500 s each on 4 vCPUs (AMD EPYC).", "single points in four functionals, with PBE0's charges and bond orders, in the DFT code, 2 runs (4 to 14 atoms): 69 to 90 s each on 4 vCPUs (AMD EPYC).", "PBE0 single points without and with spin–orbit coupling, in the DFT code (18 atoms): 28 s on 8 vCPUs (AMD EPYC).", "CCSD(T) in a triple-zeta basis, and MP2 in a quadruple-zeta one, in the DFT code (18 atoms): 623 s on 32 vCPUs (AMD EPYC).", "PBE0 single points without and with spin–orbit coupling, in the DFT code, 2 runs (4 to 14 atoms): 28 to 49 s each on 4 vCPUs (AMD EPYC).", "CCSD(T) in a triple-zeta basis, and MP2 in a quadruple-zeta one, in the DFT code (4 atoms): 118 s on 8 vCPUs (AMD EPYC).", "CCSD(T) in a triple-zeta basis, and MP2 in a quadruple-zeta one, in the DFT code (14 atoms): 172 s on 16 vCPUs (AMD EPYC).", "PBE0-D3(BJ) single points of the two unrelaxed fragments, in the DFT code (14 atoms): 25 s on 8 vCPUs (AMD EPYC)."]}